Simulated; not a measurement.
{"formula": "BaSrCaBr6", "space_group": "P-31c", "property": "relaxed structure and formation energy", "method": {"name": "r²SCAN+rVV10", "program": "dft"}, "notes": ["A learned potential took the relaxation's first steps, and DFT finished it. No distortion of lower symmetry was looked for, except any that an order of spins or orbitals brings, so the crystal may be unstable against one.", "The hull is built from a list of measured and predicted phases of these elements, in the same method. Most of those were relaxed by a learned potential and then loosely by DFT, which in a few left the potential's cell as it was.", "The formation energy is relative to bcc Ba, fcc Sr (ferromagnetic in r²SCAN+rVV10, unlike the real metal; the moments lower that metal by about 8 meV per Sr atom), fcc Ca and solid Br₂.", "Our list of phases has no other structure of this formula, so none was compared.", "The gap of a halide in r²SCAN+rVV10 is typically 25 to 35% too narrow, by our tests."], "structure": {"cell": {"a": 7.603, "c": 13.51}, "sites": [["Ba", "2b", 0, 0, 0], ["Sr", "2c", "1/3", "2/3", 0.25], ["Ca", "2d", "2/3", "1/3", 0.25], ["Br", "12i", 0.0146, 0.3636, 0.6279]], "relaxed_in": "r²SCAN+rVV10", "before_relaxation": {"source": "a calculated one from the Alexandria database", "space_group": "P-31c", "cell": {"a": 7.712, "c": 13.884}, "sites": [["Ba", "2b", 0, 0, 0], ["Sr", "2c", "1/3", "2/3", 0.25], ["Ca", "2d", "2/3", "1/3", 0.25], ["Br", "12i", 0.0144, 0.3608, 0.6309]]}}, "values": {"formation_energy_eV_per_atom": -2.365, "energy_above_hull_meV_per_atom": 64, "cohesive_energy_eV_per_atom": 4.06, "band_gap_eV": 5.19, "gap_is_direct": true, "least_direct_gap_eV": 5.19, "density_g_per_cm3": 3.66, "volume_Å3_per_atom": 37.58, "magnetic_order": "none", "dimensions_of_bonding": 3, "is_polar": false, "nearest_neighbours_Å": {"Ca–Br": 2.88, "Sr–Br": 3.03, "Ba–Br": 3.21}, "neighbours": {"Ba": "6 Br at 3.21 Å [BaBr₆ octahedron, angles 86 to 94°]", "Sr": "6 Br at 3.03 Å [SrBr₆ octahedron, angles 82 to 93°]", "Ca": "6 Br at 2.88 Å [CaBr₆ octahedron]", "Br": "1 Ca at 2.88 Å, 1 Sr at 3.03 Å and 1 Ba at 3.21 Å"}, "lowest_mixture_of_other_formulas": [{"formula": "Ba2SrBr6", "space_group": "P-62m", "share_of_atoms": 0.5, "formation_energy_eV_per_atom": -2.517, "structure_is_by_analogy": true}, {"formula": "CaBr2", "space_group": "R-3m", "share_of_atoms": 0.333, "formation_energy_eV_per_atom": -2.298, "structure_is_from": "Alexandria"}, {"formula": "SrBr2", "space_group": "P4/n", "share_of_atoms": 0.167, "formation_energy_eV_per_atom": -2.424, "structure_is_from": "the Materials Project"}], "energy_above_that_mixture_meV_per_atom": 64}, "notes_on_the_results": {"notes": ["Through its 6 Br, Ba shares corners with 6 Sr and 6 Ca. Through its 6 Br, Sr shares edges with 3 Ca, and corners with 6 Ba. Through its 6 Br, Ca shares edges with 3 Sr, and corners with 6 Ba.", "The CaBr₂ in the mixture lies 7 meV per atom below a measured form, which is in space group Pnnm (COD 4031227).", "No moments survive from a start with parallel spins.", "The band gap is direct, at Γ."], "on_the_method": {"known_error": "On compounds with a large volume per atom in our tests, it missed measured formation enthalpies by 0.06 eV per atom and volumes by 1.7% on average. Its competing phases and elements may have used any of our builds. Put on one zero, their energies agreed within 0.13 meV per atom in nine of ten, but about one magnetic run in fifty ended in another state."}}, "run_times": {"relaxation_and_ground_state": ["The learned potential PET-MAD, first guess at the structure, which DFT may not use (18 atoms): 14 s on 4 vCPUs (Intel Xeon).", "r²SCAN+rVV10 single point (18 atoms, 18 k-points, spin-polarised): 44 s on 4 vCPUs (Intel Xeon).", "r²SCAN+rVV10 relaxation, 2 runs (18 atoms): 7 s (18 k-points, 6 steps) and 15 s (75 k-points, 2 steps) on 16 vCPUs.", "r²SCAN+rVV10 single point with band energies (18 atoms, 18 k-points, bands at 30 k-points): 15 s on 16 vCPUs (Intel Xeon).", "r²SCAN+rVV10 single point with band energies (18 atoms, 18 k-points, bands at 3 k-points): 24 s on 4 vCPUs (Intel Xeon).", "Together these used 15 vCPU-minutes."]}}